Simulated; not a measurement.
{"formula": "Al2(SeO3)3", "space_group": "P6_3/m", "property": "refractive index and optical absorption", "method": {"name": "r²SCAN by independent particles, moved to HSE06's gap, without excitons, local fields, phonons or spin–orbit coupling", "program": "dft", "known_error": "In our tests on 54 crystals with direct gaps over 1.2 eV, it missed the refractive index measured below the gap by 3% on average, while Abbe numbers were about a quarter too high, and absorption near the edge was often only half the measured."}, "notes": ["The onsets share the error of HSE06's gap. In our tests on 19 crystals other than halides to which it gave over 6 eV, HSE06 missed the measured gap, mostly an edge of absorption, by 0.65 eV on average, and was usually too narrow.", "Coordinates of k are in the reciprocal axes of the conventional cell.", "The remaining notes are on the crystal's structure and ground state.", "The gap in r²SCAN is typically 20 to 30% too narrow, by our tests."], "values": {"refractive_index_at_long_wavelengths": 1.79, "electronic_permittivity": 3.2, "refractive_index_at_589_nm": 1.81, "refractive_index_at_589_nm_by_polarisation": {"across c": 1.78, "along c": 1.88}, "birefringence_at_long_wavelengths": 0.094, "birefringence_at_589_nm": 0.097, "abbe_number": 44, "onset_of_direct_absorption_at_1_per_μm_eV": 6.41, "onset_above_band_gap_eV": 0.04, "onset_of_direct_absorption_at_10_per_μm_eV": 6.48, "direct_absorption_at_589_nm_per_μm": 0, "efficiency_of_an_ideal_solar_cell_0.5_μm_thick_by_direct_absorption_percent": 0.0}, "structure": {"cell": {"a": 7.749, "c": 7.12}, "sites": [["Al", "4f", "1/3", "2/3", 0.0562], ["Se", "6h", 0.3119, 0.0389, 0.25], ["O", "6h", 0.1264, 0.5302, 0.25], ["O", "12i", 0.1836, 0.755, 0.5646]], "relaxed_in": "r²SCAN", "starting_structure": "a guess, made by putting other elements into another crystal's structure, and relaxing or resizing it with learned potentials"}, "ground_state": {"method": "r²SCAN", "program": "dft", "energy_above_hull_meV_per_atom": 0, "magnetic_order": "none"}, "notes_on_the_results": {"notes": ["Every transition is moved up by 1.04 eV, which makes the least direct gap 6.41 eV, as in HSE06. The band gap in HSE06 is 6.37 eV, and without phonons nothing is absorbed between the two.", "The transition across r²SCAN's least direct gap, at a point near k = (0.46, 0.07, 0), is weak: its Kane energy 2|p|²/m is 0.37 eV, as a mean over polarisations (0.56 across c and 0.00 along c). That is summed over the 2 transitions within about 0.03 eV of the lowest. The first transition at that point whose mean Kane energy is 1 eV or more lies 0.49 eV higher. But absorption is strong just above that gap, so the transition across the least direct gap doesn't describe the edge.", "Some polarisation reaches 1 per μm at 6.41 eV, and at 6.60 eV all of them do, a spread of 0.18 eV. By axis, it is first reached at 6.41 eV across c and 6.60 eV along c.", "Up to 13 eV, the mean ε₂, smoothed, has peaks of 4.8 at 7.2 eV, 4.9 at 8.0 eV and 3.9 at 9.5 eV."]}, "run_times": {"this_property": ["HSE06 single point with band energies (28 atoms, 3×3×3 k-mesh, bands at 8 k-points): 41 s on 16 vCPUs (AMD EPYC).", "r²SCAN single point with independent-particle optics, 2 runs (28 atoms, 4×4×4 k-mesh): 27 s (1 k-point for the optics, 52 empty bands) and 17 min (81 empty bands) on 4 vCPUs (AMD EPYC).", "Together these used 82 vCPU-minutes."]}}